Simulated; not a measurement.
{"material": "amorphous Zr₆₇Ti₃₃ oxide", "family": "amorphous high-κ oxides", "design": {"base": "Zr", "second": "Ti", "second_percent": 33, "third": null, "third_percent": 0, "fourth": null, "fourth_percent": 0, "nitrogen": 0}, "nominal_atomic_percent": {"O": 66.67, "Ti": 11.0, "Zr": 22.33}, "method": "One cell of this glass, which learned potentials quenched from the melt and DFT then relaxed. One cell's values scatter about the glass's. Springs kept the hot anions from pairing. So fast a quench leaves more disorder than a real glass has, and the composition may really crystallise or unmix. VASP then calculated the cells in r²SCAN+rVV10 at one k-point, without spin. A cell counts as relaxed if no force is over 0.15 eV/Å. A learned potential proposes how the ions follow a strain or a field, and directions in which it slides are pinned. That can leave one cell's modulus a fifth too high. The moduli are Voigt's averages, an upper bound. Neighbours are counted within 1.32 times the cation's usual distance to its three nearest anions, and their means are over the cations. The mean bond length averages each kind of bond's median. The formation energy is from the elements' crystals and molecules, whose runs had their own cutoff and k-meshes, with no correction. The electrons' responses are plain r²SCAN's. The spectrum is of independent electrons on a finer mesh, with the empty bands raised by HSE06's shift. Tauc's line is fitted where α is 30,000 to 200,000 per cm, and no gap is given where it ends well below the cells' lowest transitions. The index is at 633 nm, from ε∞ in a finite field, with that spectrum's dispersion.", "check_against_measurements": {"summary": "Against measurements on dense films and bulk glasses of oxides and oxynitrides, this method's mean error, and its root-mean-square error in a change, were: density 1% low and 5% (45 cases); Young's modulus 18% low and 21% (29 cases); index 1% high and 3% (34 cases); dielectric constant κ 3% low and 37% (76 cases); Tauc gap 13% low and 23% (31 cases, and 1 with no value). Over amorphous materials of all sorts, they were 1% high and 2% for 50 bond lengths, and 1% high and 13% for 53 coordination numbers. No formation energy or thermal conductivity was compared.", "properties": {"density": {"bar": "met", "least_change_taken_as_resolved": "12%"}, "Young's modulus": {"bar": "missed, with an error in a change of 21% (23% among films), against a bar of 11% and 64% for predicting no change", "least_change_taken_as_resolved": "26%"}, "refractive index": {"bar": "missed, with an error in a change of 4.1% among films, against a bar of 3.5% and 19% for predicting no change", "least_change_taken_as_resolved": "7%"}, "dielectric constant κ": {"bar": "missed, with an error in a change of 37% (45% among films), against a bar of 15% and 90% for predicting no change", "least_change_taken_as_resolved": "57%"}, "Tauc gap": {"bar": "missed, with an error in a change of 23%, against a bar of 9% and 39% for predicting no change", "least_change_taken_as_resolved": "26%"}, "mean bond length": {"bar": "missed, with an error in a change of 2.7% among films, against a bar of 2% and 22% for predicting no change", "least_change_taken_as_resolved": "4%"}, "mean coordination number": {"bar": "missed, with an error in a change of 13% (15% among films), against a bar of 10% and 69% for predicting no change", "least_change_taken_as_resolved": "17%"}}}, "known_limit": "In the comparison with measurements, five of nine films with much La or Zr had a calculated κ of 1.6 to 1.8 times the measured one, though two of LaLuO₃ had a third too little. So a rise in κ that comes from adding either may not be real.", "atoms_in_the_cell": {"O": 66, "Ti": 11, "Zr": 22}, "density_g_per_cm3": 4.912, "youngs_modulus_gpa": 131.701, "mean_coordination": 6.152, "mean_bond_length_angstrom": 2.064, "formation_energy_ev_per_atom": -3.541, "static_dielectric_constant": 22.469, "refractive_index": 2.238, "tauc_gap_ev": 4.507, "bulk_modulus_gpa": 113.084, "shear_modulus_gpa": 50.426, "electronic_dielectric_constant": 4.801, "hse06_gap_between_levels_at_gamma_ev": 4.572, "failures": [], "structure_from_the_learned_potential": {"cubic_cell_side_angstrom": 10.654, "positions_angstrom": {"O": [[8.304, 2.646, 8.685], [5.768, 5.552, 8.715], [3.388, 8.554, 7.481], [7.278, 6.684, 0.301], [8.839, 0.871, 3.542], [0.584, 1.956, 7.635], [5.933, 7.623, 3.093], [9.745, 5.842, 4.597], [5.99, 7.613, 6.846], [5.658, 3.239, 7.81], [8.789, 8.712, 1.822], [7.778, 1.083, 6.382], [9.422, 8.596, 4.55], [4.246, 5.581, 3.81], [7.524, 9.8, 9.432], [0.836, 2.884, 0.115], [1.514, 1.713, 4.877], [5.425, 9.07, 1.176], [4.29, 2.604, 5.234], [0.847, 7.625, 2.967], [4.13, 8.288, 4.887], [1.429, 8.925, 5.329], [9.364, 8.065, 9.303], [2.815, 0.304, 7.156], [8.406, 8.967, 6.842], [7.62, 2.882, 1.598], [2.446, 7.739, 9.754], [10.534, 6.719, 0.818], [7.311, 0.229, 0.999], [5.557, 8.203, 9.374], [5.407, 0.173, 6.554], [0.73, 9.594, 0.233], [10.262, 3.254, 2.78], [10.287, 4.302, 7.844], [4.903, 0.891, 2.569], [1.019, 5.204, 9.849], [4.228, 3.393, 0.421], [2.89, 3.472, 3.218], [8.176, 6.012, 8.17], [2.789, 1.247, 1.216], [3.529, 10.577, 4.463], [5.957, 5.211, 1.829], [1.854, 6.09, 4.985], [3.042, 8.451, 2.518], [4.05, 6.578, 0.875], [4.33, 5.694, 6.383], [1.935, 5.417, 1.698], [6.889, 2.715, 4.247], [10.107, 0.481, 5.711], [9.157, 4.633, 10.483], [7.726, 3.752, 6.492], [0.174, 6.775, 7.298], [6.587, 10.197, 4.001], [0.879, 0.895, 2.563], [7.135, 5.629, 4.651], [9.639, 0.928, 0.061], [8.771, 5.336, 2.302], [3.404, 2.616, 8.854], [5.692, 1.284, 10.07], [6.686, 3.849, 10.102], [3.991, 10.263, 9.839], [0.568, 9.824, 7.726], [1.886, 0.863, 9.657], [1.946, 4.082, 6.669], [9.927, 3.275, 5.252], [3.307, 5.112, 8.879]], "Ti": [[5.841, 9.98, 10.285], [3.711, 1.448, 10.293], [7.275, 4.338, 8.213], [10.483, 1.742, 3.806], [7.503, 4.919, 0.853], [5.763, 7.151, 1.283], [0.871, 0.982, 0.544], [4.702, 3.996, 9.316], [2.232, 7.769, 4.249], [1.188, 0.733, 6.47], [3.983, 9.873, 6.194]], "Zr": [[4.778, 9.432, 3.14], [1.556, 3.639, 8.731], [8.241, 10.184, 5.109], [2.939, 1.475, 3.289], [4.267, 6.866, 8.23], [10.392, 8.521, 6.473], [5.562, 6.693, 5.029], [9.576, 7.267, 2.91], [6.014, 2.167, 6.147], [9.985, 6.119, 9.256], [7.661, 1.918, 10.466], [3.328, 4.361, 5.201], [1.928, 7.387, 1.037], [0.124, 4.511, 1.154], [6.893, 1.278, 2.756], [2.206, 9.576, 8.966], [8.368, 4.251, 4.093], [0.28, 5.134, 6.042], [7.356, 7.962, 8.333], [9.229, 9.53, 0.127], [9.287, 2.319, 6.966], [3.888, 4.748, 1.927]]}}, "structure_relaxed_by_dft": {"cubic_cell_side_angstrom": 10.666, "positions_angstrom": {"O": [[8.29, 2.647, 8.691], [5.768, 5.553, 8.718], [3.408, 8.565, 7.482], [7.272, 6.674, 0.317], [8.855, 0.892, 3.557], [0.586, 1.959, 7.666], [5.932, 7.627, 3.091], [9.709, 5.864, 4.637], [6.004, 7.619, 6.845], [5.679, 3.238, 7.828], [8.778, 8.7, 1.818], [7.804, 1.093, 6.376], [9.455, 8.62, 4.536], [4.156, 5.67, 3.812], [7.523, 9.851, 9.413], [0.869, 2.891, 0.112], [1.524, 1.746, 4.886], [5.436, 9.083, 1.169], [4.29, 2.628, 5.267], [0.867, 7.615, 2.968], [4.144, 8.315, 4.887], [1.472, 8.857, 5.315], [9.338, 8.081, 9.359], [2.819, 0.301, 7.151], [8.447, 8.985, 6.842], [7.626, 2.889, 1.611], [2.458, 7.763, 9.762], [10.544, 6.71, 0.832], [7.349, 0.224, 0.993], [5.58, 8.207, 9.379], [5.412, 0.185, 6.528], [0.699, 9.636, 0.252], [10.274, 3.273, 2.793], [10.282, 4.295, 7.873], [4.924, 0.897, 2.583], [1.016, 5.237, 9.857], [4.216, 3.394, 0.419], [2.932, 3.469, 3.218], [8.171, 6.027, 8.199], [2.806, 1.202, 1.216], [3.525, 10.587, 4.457], [5.952, 5.206, 1.854], [1.8, 6.041, 4.975], [3.069, 8.424, 2.512], [4.062, 6.576, 0.854], [4.315, 5.704, 6.392], [1.943, 5.406, 1.693], [6.896, 2.706, 4.256], [10.151, 0.479, 5.712], [9.159, 4.62, 10.51], [7.746, 3.773, 6.504], [0.148, 6.785, 7.324], [6.616, 10.18, 3.982], [0.885, 0.914, 2.57], [7.081, 5.6, 4.626], [9.659, 0.96, 0.062], [8.768, 5.348, 2.316], [3.415, 2.608, 8.866], [5.702, 1.297, 10.119], [6.684, 3.865, 10.125], [4.024, 10.284, 9.8], [0.593, 9.824, 7.706], [1.898, 0.85, 9.669], [1.933, 4.093, 6.699], [9.937, 3.277, 5.271], [3.313, 5.107, 8.9]], "Ti": [[5.851, 9.996, 10.287], [3.726, 1.452, 10.303], [7.28, 4.353, 8.223], [10.505, 1.762, 3.818], [7.505, 4.92, 0.878], [5.764, 7.164, 1.285], [0.88, 0.949, 0.545], [4.719, 3.992, 9.325], [2.271, 7.705, 4.226], [1.195, 0.763, 6.48], [3.985, 9.884, 6.184]], "Zr": [[4.791, 9.446, 3.136], [1.565, 3.659, 8.75], [8.265, 10.198, 5.111], [2.945, 1.478, 3.285], [4.268, 6.875, 8.263], [10.433, 8.523, 6.445], [5.549, 6.711, 5.036], [9.591, 7.274, 2.904], [6.021, 2.176, 6.147], [9.977, 6.138, 9.286], [7.687, 1.94, 10.484], [3.299, 4.381, 5.216], [1.931, 7.372, 1.03], [0.135, 4.496, 1.148], [6.913, 1.275, 2.763], [2.225, 9.593, 8.953], [8.372, 4.262, 4.111], [0.243, 5.131, 6.07], [7.375, 7.998, 8.318], [9.202, 9.574, 0.141], [9.304, 2.322, 6.995], [3.895, 4.757, 1.933]]}}, "run_times": ["melt and quench on the learned potential PET-MAD-S 1.6 (with VASP's single points, to correct its pressure), 6 runs (99 to 102 atoms): 5,709 to 6,135 s each on 4 vCPUs (Intel Xeon).", "r²SCAN+rVV10 relaxation in VASP, 6 runs (99 to 102 atoms): 321 to 2,216 s each on 16 vCPUs (AMD EPYC, Intel Xeon).", "r²SCAN response to a field in VASP, 4 runs (99 to 102 atoms): 1,593 to 2,811 s each on 16 vCPUs (AMD EPYC).", "r²SCAN+rVV10 force constants in VASP, 4 runs (99 to 102 atoms): 586 to 987 s each on 16 vCPUs (AMD EPYC, Intel Xeon).", "r²SCAN+rVV10 elastic constants in VASP, 6 runs (99 to 102 atoms): 744 to 1,284 s each on 16 vCPUs (AMD EPYC, Intel Xeon).", "HSE06 levels in VASP, 4 runs (99 to 102 atoms): 198 to 306 s each on 16 vCPUs (AMD EPYC).", "r²SCAN optical spectrum in VASP, 4 runs (99 to 102 atoms): 646 to 1,242 s each on 16 vCPUs (AMD EPYC)."]}